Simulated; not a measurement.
{"formula": "CrRhAl5", "space_group": "P4/mmm", "property": "electric field gradients and quadrupole couplings", "method": {"name": "r²SCAN", "program": "dft", "known_error": "In our tests on 74 crystals, none a known magnet or with a U, 83 quadrupole couplings lay typically 10% from the measured ones, but small ones can be far off, and in four salts with nearly degenerate d orbitals Fe's Mössbauer splittings were mostly 1.6 to 3 times too large."}, "notes": ["The gradients are for atoms at rest. Vzz is the tensor's principal value of largest size. A coupling is the size of eQVzz/h, for the isotope's tabulated quadrupole moment Q (Stone, IAEA, INDC(NDS)-0833, 2021). A site's number counts its element's sites in the structure's order.", "The gradients are those of the magnetic state, whose order, uneven filling of the orbitals or slight distortion can give a site a gradient or an asymmetry that the structure's symmetry forbids. Where it makes a site's atoms differ, the largest is given. An NQR line leaves out the hyperfine field of that order, which would split it.", "The remaining notes are on the crystal's structure and ground state.", "r²SCAN puts the magnetic metals Cr, Fe and Co too low in energy beside many of their compounds, so one that has been made can seem unstable, most of all where that element is among its competing phases.", "r²SCAN can give a metal moments that are too large, or that the real one lacks, and can choose the wrong order."], "caution": "Some of these results are doubtful; see the notes after them.", "values": {"sites": {"Cr": {"Vzz_1e21_V_per_m2": null}, "Rh": {"Vzz_1e21_V_per_m2": 2.66, "asymmetry": 0.0}, "Al1": {"Vzz_1e21_V_per_m2": -0.87, "asymmetry": 0.0, "Vzz_axis": "along c", "isotope": "27Al", "quadrupole_coupling_size_MHz": 3.07, "highest_NQR_line_MHz": 0.921}, "Al2": {"Vzz_1e21_V_per_m2": 3.07, "asymmetry": 0.74, "Vzz_axis": "at right angles to c", "isotope": "27Al", "quadrupole_coupling_size_MHz": 10.9, "highest_NQR_line_MHz": 3.0}}}, "structure": {"cell": {"a": 4.148, "c": 6.389}, "sites": [["Cr", "1a", 0, 0, 0], ["Rh", "1b", 0, 0, 0.5], ["Al", "1c", 0.5, 0.5, 0], ["Al", "4i", 0, 0.5, 0.2841]], "relaxed_in": "r²SCAN", "starting_structure": "a calculated one from the Alexandria database"}, "ground_state": {"method": "r²SCAN", "program": "dft", "energy_above_hull_meV_per_atom": 66, "magnetic_order": "ferromagnetic"}, "notes_on_the_results": {"notes": ["In 10²¹ V/m², Vzz comes out as +0.18 (asymmetry 0.00) at Cr. That isn't given as a value, since it changes much with the k-points.", "By Löwdin's projections, Al1's p orbital along the axis of Vzz holds 0.82 electrons, and the two across it 0.79 each on average; Al2's p orbital along the axis of Vzz holds 0.60 electrons, and the two across it 0.78 each on average. These counts move charge from anions to cations, so they compare only between sites with like neighbours, and to about 0.03 electron. In our tests an imbalance of under 0.2 electron followed the gradient poorly.", "At Rh, a coarser mesh of k-points may change the gradient by up to a quarter, or by 0.04 × 10²¹ V/m² where it is small."]}, "run_times": {"this_property": ["r²SCAN single point with electric field gradients, 2 runs (7 atoms, spin-polarised): 9 s (1,690 k-points) and 42 s (3,528 k-points) on 16 vCPUs.", "r²SCAN single point (7 atoms, 784 k-points, spin-polarised): 47 s on 4 vCPUs (Intel Xeon).", "Together these used 17 vCPU-minutes."]}}